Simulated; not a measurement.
{"series": "Capture at the (-1/-2) level of Bi on a cation's site, in several hosts", "what_changes": "the host", "about": "These values are gathered from the members' own records, and the series may have further members that aren't given here. A pair of members is compared in the methods that have both. The methods disagree on it if two put it in opposite orders, each by more than any stated margin, and it's otherwise too close to tell if one is within that margin. Signs are counted likewise. A percentage is null where the mean size is within the margin. Agreement between methods doesn't show that they're right.", "quantities": [{"quantity": "the level above the valence band, in eV", "methods_and_checks": ["DFT, in supercells of 120 to 224 sites, with the screened hybrid HSE06, r²SCAN with 1/ε∞ of exact exchange (DD-r²SCAN), the middle-range hybrid HISS and plain r²SCAN. Each has its own band edges and its own curves, along the line between the two charges' minima. A small v is a vacancy. HSE06's levels passed their lab check, missing 55 measured ones, mostly in Si, Ge and GaN, by 0.13 eV on average (10% of the gap), while HISS's and r²SCAN's failed it. HSE06's differences within a host missed by 0.14 eV, nearly their own mean size, its only three in oxides were about 0.4 eV too shallow, and no gate oxide or silicon nitride was checked."], "members": [{"member": "Bi_La in hexagonal La₂O₃", "note": "-1 is never the stable charge. Its own record has further notes. Its -2 is a form that was reached from a neighbouring charge, 0.27 eV (5% of the gap) under the search's, and other members may have such a form uncounted. The search for starts, in HSE06 or r²SCAN, met a state well under its own lowest Bi_La(-2), at this charge or another, in which the host had rearranged further or another defect had formed. That state wasn't taken as a start.", "HSE06": 3.69, "DD-r²SCAN": 4.21, "HISS": 4.25, "r²SCAN": 3.1}, {"member": "Bi_Si in β-Si₃N₄", "note": "Its own record has further notes. In Bi_Si(-1), Bi has left its site. In Bi_Si(-2), Bi has left its site.", "HSE06": 4.85, "DD-r²SCAN": 5.41, "HISS": 5.47, "r²SCAN": 4.16}, {"member": "Bi_Si in orthorhombic Si₂N₂O", "note": "-2 is never the stable charge. Its own record has further notes. In Bi_Si(-2), Bi has left its site.", "HSE06": 6.05, "DD-r²SCAN": 6.93, "HISS": 6.66, "r²SCAN": 5.35}, {"member": "Bi_Al in α-Al₂O₃", "HSE06": 7.23, "DD-r²SCAN": 8.4, "HISS": 7.94, "r²SCAN": 6.55}], "agreement": {"margin": 0.03, "all methods": {"on_each_member's_sign": {"agree": 4, "disagree": 0}, "on_each_pair's_order": {"agree": 6, "disagree": 0}}, "DD-r²SCAN against HSE06": {"on_each_member's_sign": {"agree": 4, "disagree": 0}, "on_each_pair's_order": {"agree": 6, "disagree": 0}, "mean_difference": 0.783, "mean_absolute_difference_as_percent_of_the_mean_size": 14.3, "mean_absolute_difference_in_changes_between_members_as_percent_of_their_mean_size": 19.2}, "HISS against HSE06": {"on_each_member's_sign": {"agree": 4, "disagree": 0}, "on_each_pair's_order": {"agree": 6, "disagree": 0}, "mean_difference": 0.625, "mean_absolute_difference_as_percent_of_the_mean_size": 11.5, "mean_absolute_difference_in_changes_between_members_as_percent_of_their_mean_size": 3.9}, "r²SCAN against HSE06": {"on_each_member's_sign": {"agree": 4, "disagree": 0}, "on_each_pair's_order": {"agree": 6, "disagree": 0}, "mean_difference": -0.665, "mean_absolute_difference_as_percent_of_the_mean_size": 12.2, "mean_absolute_difference_in_changes_between_members_as_percent_of_their_mean_size": 2.9}}}, {"quantity": "the mean of the two charges' relaxation energies, in eV", "methods_and_checks": ["DFT, in supercells of 120 to 224 sites, with the screened hybrid HSE06, r²SCAN with 1/ε∞ of exact exchange (DD-r²SCAN), the middle-range hybrid HISS and plain r²SCAN. Each has its own band edges and its own curves, along the line between the two charges' minima. A small v is a vacancy. These missed their lab check: 20 in HSE06, mostly in GaN, were too large by 0.17 eV on average (53% of their mean), as an offset and not a factor, though changes within a host were good to 28%."], "members": [{"member": "Bi_La in hexagonal La₂O₃", "note": "-1 is never the stable charge. Its own record has further notes. Its -2 is a form that was reached from a neighbouring charge, 0.27 eV (5% of the gap) under the search's, and other members may have such a form uncounted.", "HSE06": 1.16, "DD-r²SCAN": 1.21, "HISS": 1.25, "r²SCAN": 1.1}, {"member": "Bi_Si in β-Si₃N₄", "note": "Its own record has further notes. In Bi_Si(-1), Bi has left its site. In Bi_Si(-2), Bi has left its site.", "HSE06": 1.01, "DD-r²SCAN": 1.08, "HISS": 1.1, "r²SCAN": 0.98}, {"member": "Bi_Si in orthorhombic Si₂N₂O", "note": "-2 is never the stable charge. Its own record has further notes. In Bi_Si(-2), Bi has left its site.", "HSE06": 1.28, "DD-r²SCAN": 1.35, "HISS": 1.36, "r²SCAN": 1.23}, {"member": "Bi_Al in α-Al₂O₃", "HSE06": 1.5, "DD-r²SCAN": 1.59, "HISS": 1.61, "r²SCAN": 1.47}], "agreement": {"margin": 0.03, "all methods": {"on_each_member's_sign": {"agree": 4, "disagree": 0}, "on_each_pair's_order": {"agree": 6, "disagree": 0}}, "DD-r²SCAN against HSE06": {"on_each_member's_sign": {"agree": 4, "disagree": 0}, "on_each_pair's_order": {"agree": 6, "disagree": 0}, "mean_difference": 0.07, "mean_absolute_difference_as_percent_of_the_mean_size": 5.7, "mean_absolute_difference_in_changes_between_members_as_percent_of_their_mean_size": 7.5}, "HISS against HSE06": {"on_each_member's_sign": {"agree": 4, "disagree": 0}, "on_each_pair's_order": {"agree": 6, "disagree": 0}, "mean_difference": 0.0925, "mean_absolute_difference_as_percent_of_the_mean_size": 7.5, "mean_absolute_difference_in_changes_between_members_as_percent_of_their_mean_size": 5.7}, "r²SCAN against HSE06": {"on_each_member's_sign": {"agree": 4, "disagree": 0}, "on_each_pair's_order": {"agree": 6, "disagree": 0}, "mean_difference": -0.0425, "mean_absolute_difference_as_percent_of_the_mean_size": 3.4, "mean_absolute_difference_in_changes_between_members_as_percent_of_their_mean_size": 6.9}}}, {"quantity": "the classical barrier to capturing an electron, in eV, where the level is in the gap and the curves give one under 2.5", "methods_and_checks": ["DFT, in supercells of 120 to 224 sites, with the screened hybrid HSE06, r²SCAN with 1/ε∞ of exact exchange (DD-r²SCAN), the middle-range hybrid HISS and plain r²SCAN. Each has its own band edges and its own curves, along the line between the two charges' minima. A small v is a vacancy. These missed their lab check: half of 16 in HSE06 were 0.12 to 2.3 eV where the measured activation energy is under 0.09, so a high one doesn't show that the real capture is slow."], "members": [{"member": "Bi_La in hexagonal La₂O₃", "note": "-1 is never the stable charge. Its own record has further notes. Its -2 is a form that was reached from a neighbouring charge, 0.27 eV (5% of the gap) under the search's, and other members may have such a form uncounted.", "HSE06": 0.03, "DD-r²SCAN": 0.08, "HISS": 0.03, "r²SCAN": 0.0}, {"member": "Bi_Si in β-Si₃N₄", "note": "Its own record has further notes. In Bi_Si(-1), Bi has left its site. In Bi_Si(-2), Bi has left its site.", "HSE06": 0.0, "DD-r²SCAN": 0.06, "HISS": 0.0, "r²SCAN": 0.01}, {"member": "Bi_Si in orthorhombic Si₂N₂O", "note": "-2 is never the stable charge. Its own record has further notes. In Bi_Si(-2), Bi has left its site.", "DD-r²SCAN": 0.01, "HISS": 0.07}, {"member": "Bi_Al in α-Al₂O₃", "HSE06": 0.06, "DD-r²SCAN": 0.01, "HISS": 0.0}]}]}